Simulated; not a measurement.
{"formula": "K2PuO3", "space_group": "C2/m", "property": "band gap", "method": {"name": "HSE06, without phonons or spin–orbit coupling", "program": "dft", "known_error": "We have no test on such magnets, and in our tests on four magnetic dioxides of actinides HSE06 missed the measured gap by 0.3 eV on average."}, "notes": ["The least direct gap is taken within one spin.", "HSE06's band edges were sought on its k-mesh, at points where the ground state's bands lie at or near their edges, and where its own levels pointed to a narrower gap. So a place that symmetry doesn't fix is usually taken from those bands, and is only rough.", "Spin–orbit coupling, which is left out, splits a partly filled f shell, and may change this gap markedly.", "Coordinates of k are in the reciprocal axes of the conventional cell.", "The remaining notes are on the crystal's structure and ground state.", "A partly filled 5f shell has several states in r²SCAN, and a calculation can end in one that is up to 0.1 eV per atom above the lowest, with another gap and another ranking of the magnetic orders.", "r²SCAN puts the filled 5f levels of plutonium too high and the empty ones too low, so the real gap may be much wider than r²SCAN's, as it was by 1.5 to 2 eV in our tests of three dioxides.", "r²SCAN can choose the wrong magnetic order, or give one to a crystal that really has none."], "caution": "The crystal's structure or ground state is in some doubt; see the notes after the results.", "values": {"band_gap_eV": 2.73, "gap_type": "indirect", "valence_top_at": "zone-boundary point k = (0, 1, 0)", "conduction_bottom_at": "Γ", "least_direct_gap_eV": 2.88, "least_direct_gap_at": "near k = (0.04, 0.64, −0.07)", "band_gap_with_spin_orbit_eV": null}, "structure": {"cell": {"a": 6.193, "b": 10.772, "c": 6.554, "beta": 108.91}, "sites": [["K", "2a", 0, 0, 0], ["K", "2d", 0, 0.5, 0.5], ["K", "4g", 0, 0.3449, 0], ["Pu", "4h", 0, 0.1672, 0.5], ["O", "4i", 0.1801, 0, 0.6927], ["O", "8j", 0.2399, 0.1937, 0.3058]], "relaxed_in": "r²SCAN", "starting_structure": "a calculated one from the Alexandria database"}, "ground_state": {"method": "r²SCAN", "program": "dft", "energy_above_hull_meV_per_atom": 0, "band_gap_eV": 0.86, "band_gap_with_spin_orbit_eV": 0.8, "magnetic_order": "ferromagnetic", "kind_of_order_is_decided_in_this_method": false}, "notes_on_the_results": {"notes": ["Both edges belong to the majority spin.", "HSE06 with spin–orbit coupling isn't set up here for magnets. The change that the coupling makes in r²SCAN would leave a gap of 2.67 eV, but what it does to this partly filled shell there needn't hold in HSE06.", "The remaining notes are on the crystal's structure and ground state.", "The ground state's moments on plutonium are the spins alone, without the orbital moments that spin–orbit coupling brings. The real moments on plutonium, and their order, may be quite different, or they may vanish.", "The magnetic order is undecided, since the lowest states are too close to rank with confidence."]}, "run_times": {"this_property": ["HSE06 single point with band energies, 3 runs (12 atoms, 36 k-points, spin-polarised): from 4.0 min to 6.4 min (both of those: bands at 3 k-points) on 16 vCPUs (Intel Xeon), summing to 16 min.", "PBEsol+U single point, 2 runs (12 atoms, 18 k-points, spin-polarised): 10 to 15 s each on 4 vCPUs (Intel Xeon).", "PBEsol+U search for the lowest filling of the orbitals (12 atoms, 18 k-points, spin-polarised, light settings): 55 s on 4 vCPUs (Intel Xeon).", "Together these used 4.5 vCPU-hours."]}}